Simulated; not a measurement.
{"material": "amorphous Ge₂₅Se₅₅Te₂₀", "nominal_atomic_percent": {"Ge": 25.0, "Se": 55.0, "Te": 20.0}, "how_its_cells_were_made": "A learned potential (a NEP) cooled 6 melts of about 100 atoms (starting temperature 1200 K) at 0.7 K/ps, under 0.3 GPa, and another, PET-MAD, annealed them. VASP, in r²SCAN+rVV10 without spin, then relaxed each glass's atoms and volume at 0 K. The melts were cooled under a load, which was chosen to bring six trial glasses near their measured densities. So fast a quench leaves more disorder than a real glass has, and the composition may really crystallise or unmix.", "cell": "Number 1 of 6. One cell's values scatter about the glass's.", "atoms_in_the_cell": {"Ge": 25, "Se": 55, "Te": 20}, "structure": {"method": "A learned potential's quench, last relaxed in r²SCAN+rVV10 by our DFT code.", "cubic_cell_side_angstrom": 14.784, "positions_angstrom": {"Ge": [[11.52, 8.96, 11.77], [7.25, 2.28, 10.76], [0.15, 1.94, 12.1], [13.1, 11.84, 7.96], [5.53, 3.08, 14.14], [5.58, 6.72, 14.6], [10.24, 3.75, 9.43], [5.56, 1.68, 8.32], [3.98, 5.66, 6.08], [12.46, 6.73, 2.6], [1.75, 7.19, 7.74], [10.82, 14.41, 2.34], [3.61, 5.0, 12.06], [12.7, 2.48, 8.13], [0.65, 13.67, 13.73], [10.1, 8.77, 4.46], [4.51, 9.37, 5.88], [13.47, 5.03, 5.67], [2.34, 11.86, 0.86], [11.09, 7.03, 7.65], [14.38, 9.47, 9.5], [3.29, 2.06, 5.61], [9.04, 7.24, 10.61], [10.96, 12.34, 5.36], [6.71, 9.31, 12.35]], "Se": [[2.42, 0.66, 3.92], [13.56, 7.91, 11.05], [13.25, 11.9, 4.75], [6.07, 3.77, 9.34], [6.26, 6.03, 5.57], [0.98, 3.45, 10.42], [14.19, 5.28, 3.4], [10.28, 5.75, 2.4], [7.37, 0.44, 9.22], [3.52, 0.7, 9.01], [1.18, 11.38, 13.57], [2.09, 1.98, 7.67], [11.19, 5.28, 5.85], [3.68, 7.29, 13.31], [1.62, 0.08, 11.95], [7.16, 8.51, 14.56], [3.44, 5.66, 8.41], [9.03, 5.71, 8.68], [13.46, 9.59, 7.31], [14.2, 13.26, 6.41], [3.24, 3.52, 14.09], [10.1, 9.19, 9.8], [12.91, 7.69, 0.45], [14.0, 2.74, 6.15], [9.45, 12.95, 0.97], [10.77, 12.33, 7.73], [0.97, 10.9, 2.55], [9.3, 3.16, 11.53], [2.66, 7.68, 5.5], [5.48, 8.61, 7.92], [12.51, 4.29, 9.68], [10.03, 1.86, 2.17], [13.1, 14.19, 14.14], [6.7, 7.49, 10.81], [13.77, 0.63, 9.21], [14.35, 6.33, 7.59], [8.37, 10.95, 11.87], [6.6, 2.12, 1.27], [1.86, 14.2, 0.91], [2.67, 4.21, 4.76], [9.48, 11.04, 4.07], [12.85, 0.93, 11.35], [9.1, 7.77, 2.52], [5.62, 1.84, 5.97], [6.93, 4.97, 13.7], [10.36, 2.01, 7.85], [1.93, 8.97, 9.26], [1.21, 5.45, 11.62], [6.03, 11.1, 2.93], [13.98, 11.74, 10.18], [12.44, 8.56, 4.13], [10.37, 14.51, 4.71], [5.91, 1.38, 12.46], [9.18, 8.23, 6.52], [5.96, 9.01, 4.02]], "Te": [[10.32, 2.07, 14.46], [0.67, 7.46, 14.74], [7.34, 13.02, 12.95], [10.36, 6.83, 12.78], [6.91, 10.72, 7.83], [14.78, 2.87, 14.51], [12.1, 11.22, 13.06], [4.79, 12.39, 8.26], [5.66, 14.52, 1.11], [5.06, 12.87, 11.4], [4.29, 10.29, 12.16], [3.31, 11.63, 5.9], [4.37, 13.84, 3.54], [6.31, 4.55, 3.44], [12.29, 3.96, 14.26], [4.45, 5.93, 2.01], [1.64, 8.47, 2.29], [13.37, 14.1, 1.93], [11.01, 10.92, 0.78], [4.77, 10.85, 0.66]]}}, "density": {"method": "The volume that VASP's r²SCAN+rVV10 gave after the learned potential's quench.", "known_error": "It was about 4% under the measured density in 32 chalcogenide glasses and films.", "g_per_cm3": 4.48}, "thermal_conductivity": {"method": "Calculated by the harmonic theory of Allen and Feldman, in r²SCAN+rVV10 without spin, by our plane-wave PAW DFT code. That relaxed the cell's atoms again at its volume, to 0.003 eV/Å, and found its force constants by perturbation theory, at 300 eV and Γ. They were interpolated to 4×4×4 wavevectors, with the long-ranged forces of the Born charges. A mode's diffusivity sums its couplings to the others by the heat flux, and we gave that sum's delta function a Gaussian's standard deviation of 0.36 meV, which is four spacings of the lower half of the modes. The modes have Bose–Einstein statistics, and the structure is frozen at every temperature. Anharmonicity, the long free paths of sound waves, any electrons' heat and a film's interfaces are left out.", "known_error": "It usually reads low, and it failed its check on changes. For about 35 chalcogenide glasses and films at room temperature, it gave a median of about 0.75 of the measured value, and 0.6 to 1.15 for eight in ten. Most bulk selenides read about 0.7, as did Ge₂Sb₂Te₅, the best-measured film, while one laboratory's films and two Te-rich glasses mostly read high. It followed the changes among bulk Ge–Ga–Se glasses, but among like tellurides it did worse than assuming none. Other temperatures are unchecked, and many such glasses soften or crystallise below 600 K.", "at_300_k_w_per_m_k": 0.125, "along_x_y_and_z_at_300_k_w_per_m_k": [0.106, 0.126, 0.144], "by_temperature_w_per_m_k": {"100 K": 0.115, "150 K": 0.121, "200 K": 0.123, "250 K": 0.125, "300 K": 0.125, "400 K": 0.126, "500 K": 0.127, "600 K": 0.127}}, "dielectric_response": {"method": "Perturbation theory in r²SCAN+rVV10 by our DFT code, on one shifted k-point, with the ions' part from the harmonic modes at Γ. One soft mode can dominate that part in a cell.", "known_error": "These weren't checked against measurements, and defect levels in a quenched cell's gap can inflate them. In 99 chalcogenide cells the electronic constant was a median 6% above that of a method in VASP, and the static one 9%.", "electronic_dielectric_constant": 7.77, "static_dielectric_constant": 11.6, "mean_born_charges_e": {"Ge": 2.35, "Se": -1.19, "Te": 0.32}}, "run_times": ["r²SCAN+rVV10 relaxation, perturbation theory with a field and Allen–Feldman sums in our DFT code (100 atoms): 1,267 s on 16 vCPUs (AMD EPYC)."]}